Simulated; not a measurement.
{"formula": "U6Mn", "space_group": "I4/mcm", "property": "magnetic ordering temperature, exchange couplings and magnons", "method": {"name": "r²SCAN linear response, with a classical Monte Carlo", "program": "The DFT code and UppASD 6.0.2"}, "notes": ["The spins are turned slightly, with all the electrons free to relax, and the energy is mapped on E = −Σ J e·e over pairs of unit vectors, so a positive J favours parallel spins.", "The response is on a k-mesh of 360 points, with 152 empty bands and a smearing of 0.1 eV.", "The Curie–Weiss temperature is much rougher than an ordering temperature, and can have the wrong sign where couplings compete.", "An element's sites are numbered as they come in the structure.", "The remaining notes are on the crystal's structure and ground state.", "A partly filled 5f shell has several states in r²SCAN, and a calculation can end in one that is up to 0.1 eV per atom above the lowest, with another gap and another ranking of the magnetic orders. In our tests, r²SCAN's volumes for metals with moments on uranium ran from 4% too small to 7% too large.", "DFT can miss strong correlation in the 5f bands of uranium, so the real states at the Fermi level may be quite different.", "r²SCAN can give a metal moments that are too large, or that the real one lacks, and can choose the wrong order."], "caution": "The crystal's structure or ground state is in some doubt; see the notes after the results.", "values": {"curie_temperature_K": null}, "structure": {"cell": {"a": 10.138, "c": 5.335}, "sites": [["U", "8h", 0.091, 0.591, 0], ["U", "16k", 0.0983, 0.2201, 0], ["Mn", "4a", 0, 0, 0.25]], "relaxed_in": "r²SCAN", "starting_structure": "a calculated one from the Materials Project"}, "ground_state": {"method": "r²SCAN", "program": "dft", "energy_above_hull_meV_per_atom": 126, "magnetic_order": "ferrimagnetic", "kind_of_order_is_decided_in_this_method": false}, "notes_on_the_results": {"notes": ["Because of the f moments of U, none of the figures below is given as a value.", "In this calculation it is a metal. Its spins are Mn 1.90 μB, with what they induce around them. The moments on U1 (0.36 μB) and U2 (0.84 μB) count as induced, and not as spins. Spin–orbit coupling is left out, and the functional describes the f moments of U badly, so what follows may be far from the truth.", "The chief couplings in meV, each with the first atom's number of such neighbours: Mn–Mn +42.5 (2 at 2.67 Å), +3.2 (2 at 5.33 Å), +3.2 (4 at 7.17 Å), +2.6 (8 at 7.65 Å).", "All of one atom's couplings add up to: Mn +119 meV. The model fades them out between 7 and 14 Å, and each sum is of the faded ones, though the chief couplings are given whole.", "In the model this order is stable against every small turn, so no spiral, canting or other order lies lower.", "In a classical Monte Carlo (UppASD) it orders at 266 K, against 460 K in mean field. The Curie–Weiss temperature is +460 K.", "Magnons, by UppASD's linear spin-wave theory without anisotropy: their band is 213 meV wide, and the stiffness D of ħω = Dq² is 366 meV Å². That is an exchange stiffness A of 2.0 pJ/m. The higher magnons would be broadened by the electrons' spin flips.", "The remaining notes are on the crystal's structure and ground state.", "The ground state's moments on uranium are the spins alone, without the orbital moments that spin–orbit coupling brings. The real moments on uranium, and their order, may be quite different, and in many such metals they vanish.", "The magnetic order is undecided, since the lowest states are too close to rank with confidence."]}, "run_times": {"this_property": ["r²SCAN single point (14 atoms, 81 k-points, spin-polarised, light settings): 89 s on 4 vCPUs (AMD EPYC).", "r²SCAN single point with exchange couplings (14 atoms, 360 k-points, spin-polarised): 33 min on 16 vCPUs (AMD EPYC).", "UppASD, classical Heisenberg Monte Carlo temperature scan with the model's ground state and spin waves (2 spins and 74 couplings per cell, supercells of some thousands of spins): 21 s on 16 vCPUs (AMD EPYC).", "Together these used 9.0 vCPU-hours."]}}